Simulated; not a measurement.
{"formula": "Cs4AgAuAs2", "space_group": "C2/m", "property": "electric field gradients and quadrupole couplings", "method": {"name": "r²SCAN+rVV10", "program": "dft", "known_error": "These runs use's own PAW data, which differ from the ground state's."}, "notes": ["The gradients are for atoms at rest. Vzz is the tensor's principal value of largest size. A coupling is the size of eQVzz/h, for the isotope's tabulated quadrupole moment Q (Stone, IAEA, INDC(NDS)-0833, 2021).", "Spin–orbit coupling is left out, which can move the gradients at and beside Au. In our tests it moved some heavy elements' by next to nothing, and Bi's in Bi₂Se₃ by over half."], "caution": "The crystal's structure or ground state is in some doubt; see the notes after the results.", "values": {"sites": {"Cs": {"Vzz_1e21_V_per_m2": -6.86, "asymmetry": 0.2, "isotope": "133Cs", "quadrupole_coupling_size_MHz": 0.569, "highest_NQR_line_MHz": 0.121}, "Ag": {"Vzz_1e21_V_per_m2": -21.5, "asymmetry": 0.05}, "Au": {"Vzz_1e21_V_per_m2": -52.6, "asymmetry": 0.01, "Vzz_axis": "towards a neighbouring As", "isotope": "197Au", "quadrupole_coupling_size_MHz": 695, "highest_NQR_line_MHz": 348}, "As": {"Vzz_1e21_V_per_m2": -9.25, "asymmetry": 0.51, "isotope": "75As", "quadrupole_coupling_size_MHz": 69.6, "highest_NQR_line_MHz": 36.3}}}, "structure": {"cell": {"a": 7.983, "b": 11.017, "c": 6.422, "beta": 90.19}, "sites": [["Cs", "8j", 0.1493, 0.329, 0.7481], ["Ag", "2a", 0, 0, 0], ["Au", "2c", 0, 0, 0.5], ["As", "4i", 0.2428, 0, 0.748]], "relaxed_in": "r²SCAN+rVV10", "starting_structure": "a calculated one from the Open Quantum Materials Database"}, "ground_state": {"method": "r²SCAN+rVV10", "program": "dft", "energy_above_hull_meV_per_atom": 0, "magnetic_order": "none"}, "notes_on_the_results": {"notes": ["By Löwdin's projections in the DFT code, Au's d orbitals hold 9.67 electrons, and dxy + dx²−y² − (dxz + dyz)/2 − dz² is +0.16, with z along the axis of Vzz. These counts move charge from anions to cations, so they compare only between sites with like neighbours, and to about 0.03 electron. A positive imbalance makes Vzz more positive, but uneven p orbitals, which aren't counted, often outweigh it.", "The gradient at Au is less sure than the known error says. Those of linear gold(I) were 11 to 38% too small, and those of square-planar gold(III) up to 1.9 mm/s off, most of all where the measured one is near zero.", "The remaining notes are on the crystal's structure and ground state.", "At its size, the gap in r²SCAN+rVV10 is typically 20 to 40% too narrow, by our tests, and can be under half the real one."]}, "run_times": {"this_property": ["r²SCAN+rVV10 single point with electric field gradients (8 atoms, 144 k-points): 33 s on 4 vCPUs (Intel Xeon).", "r²SCAN+rVV10 single point (8 atoms, 144 k-points): 42 s on 4 vCPUs (Intel Xeon).", "Together these used 5.0 vCPU-minutes."]}}